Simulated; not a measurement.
{"formula": "C6H4Ag2N4", "space_group": "P2_1/c", "property": "Seebeck coefficient against doping and temperature", "of": {"carriers": "electrons"}, "method": {"name": "Boltzmann equation at a constant relaxation time, on r²SCAN's bands with spin–orbit coupling and without rVV10", "program": "The DFT code and BoltzTraP2 26.3.1", "known_error": "In our only tests with gaps over 1 eV in r²SCAN, on three oxides and TiCoSb, whose gaps reach 2.2 eV, it fell short of all 14 measured coefficients, typically by a third. Our checks add no k-points between the lines that a note describes, so a value can occasionally be off by several times what they show, above all where many bands cross near an edge, as in a supercell."}, "notes": ["Each mass is that of one parabolic band with as many electrons and the same conductivity or Seebeck coefficient.", "While one sign of carrier conducts, the coefficient depends on how the relaxation time changes with energy, and not on its length. The second set of values has scattering in proportion to the density of states, which in doped crystals missed measurements by more, nearly always falling short, and sometimes had the wrong sign.", "The highest power factor is sought among the dopings of 10¹⁷ to 10²¹ per cm³ that give the coefficient the carriers' own sign, and leave the Fermi level within 0.5 eV of the gap.", "Doping only moves the Fermi level in the static crystal's bands, which is crude at 10²¹ per cm³. Phonon drag and polarons are left out, and whether the crystal can be so doped or so heated isn't calculated.", "The remaining notes are on the crystal's structure and ground state.", "The gap in r²SCAN+rVV10 is typically 20 to 30% too narrow, by our tests."], "caution": "Some of these results are doubtful; see the notes after them.", "values": {"net_doping_per_cm3": [1e+18, 1e+19, 1e+20, 1e+21], "seebeck_coefficient_microvolt_per_K": {"300 K": [-596, -398, -203, -40], "600 K": [-661, -463, -265, -83], "900 K": [-700, -502, -304, -118]}, "seebeck_coefficient_with_scattering_by_density_of_states_microvolt_per_K": {"300 K": [-577, -380, -192, -30], "600 K": [-646, -448, -251, -58], "900 K": [-677, -479, -280, -82]}, "seebeck_coefficient_by_axis_microvolt_per_K": {"best conducting": {"300 K": [-598, -400, -204, -35], "600 K": [-656, -458, -260, -71], "900 K": [-689, -491, -293, -99]}, "second": {"300 K": [-604, -407, -213, -48], "600 K": [-673, -475, -277, -90], "900 K": [-709, -510, -312, -119]}, "third": {"300 K": [-540, -342, -144, -40], "600 K": [-626, -429, -238, -196], "900 K": [-767, -569, -383, -270]}}, "conductivity_over_relaxation_time_1e18_per_ohm_m_s": {"300 K": [0.016, 0.16, 1.6, 13], "600 K": [0.015, 0.15, 1.4, 13], "900 K": [0.013, 0.13, 1.3, 12]}, "conductivity_over_relaxation_time_by_axis_1e18_per_ohm_m_s": {"best conducting": {"300 K": [0.029, 0.29, 2.9, 23], "600 K": [0.026, 0.26, 2.6, 21], "900 K": [0.023, 0.23, 2.3, 19]}, "second": {"300 K": [0.016, 0.16, 1.6, 16], "600 K": [0.016, 0.16, 1.6, 15], "900 K": [0.015, 0.15, 1.5, 14]}, "third": {"300 K": [0.0035, 0.034, 0.28, 0.79], "600 K": [0.0021, 0.02, 0.18, 1.3], "900 K": [0.002, 0.02, 0.19, 2.3]}}, "fermi_level_above_the_conduction_band_bottom_eV": {"300 K": [-0.12, -0.06, 0.01, 0.17], "600 K": [-0.29, -0.17, -0.04, 0.16], "900 K": [-0.47, -0.29, -0.11, 0.14]}, "conductivity_mass_in_electron_masses": {"300 K": [1.7, 1.7, 1.8, 2.1], "600 K": [1.9, 1.9, 1.9, 2.2], "900 K": [2.1, 2.1, 2.1, 2.4]}, "seebeck_mass_in_electron_masses": {"300 K": [2.2, 2.2, 2.1, 1.4], "600 K": [1.8, 1.8, 1.8, 1.4], "900 K": [1.7, 1.7, 1.6, 1.5]}, "highest_power_factor_over_relaxation_time_1e10_W_per_m_K2_s": {"300 K": 6.7, "600 K": 13, "900 K": 18}, "doping_at_that_power_factor_per_cm3": {"300 K": 2e+20, "600 K": 3e+20, "900 K": 5e+20}, "seebeck_coefficient_at_that_power_factor_microvolt_per_K": {"300 K": -169, "600 K": -172, "900 K": -170}, "gap_of_these_bands_eV": 2.81}, "structure": {"cell": {"a": 9.219, "b": 5.919, "c": 6.381, "beta": 95.72}, "sites": [["Ag", "4e", 0.0027, 0.1963, 0.1777], ["C", "4e", 0.3305, 0.6938, 0.9821], ["C", "4e", 0.3353, 0.15, 0.3497], ["C", "4e", 0.424, 0.5106, 0.9605], ["N", "4e", 0.197, 0.6445, 0.8921], ["N", "4e", 0.2001, 0.0671, 0.3085], ["H", "4e", 0.3526, 0.6448, 0.5572], ["H", "4e", 0.3611, 0.1823, 0.7984]], "relaxed_in": "r²SCAN+rVV10", "starting_structure": "a measured one from the Crystallography Open Database"}, "ground_state": {"method": "r²SCAN+rVV10", "program": "dft", "energy_above_hull_meV_per_atom": 310, "magnetic_order": "none"}, "notes_on_the_results": {"notes": ["The bands have a gap of 2.81 eV, against a gap of 2.82 eV without spin–orbit coupling.", "Within 0.3 eV of their bottom, the conduction bands have minima at a point near k = (0.31, 0, −0.07) (2 valleys) and at the zone-boundary point k = (0.5, 0, 0) (one valley, 0.24 eV higher). Here k is in the reciprocal axes of the conventional cell. Valleys with a barrier of under 15 meV between them count as one. Where two bands cross, the interpolation can make the crossing look like a valley.", "The sums count the calculated bands' states within 1.2 eV of the band edges, with BoltzTraP2's limit on the Fermi function's argument (fd._FD_XMAX) set to 60. For the second set, our script finds the mean squared velocity at each energy in bins of 0.005 meV, on up to eight randomly shifted k-meshes.", "BoltzTraP2 interpolated the bands from 440 k-points that symmetry leaves distinct, and misses further points near the edges by about 1 meV. The crystal's lattice planes lie up to 9.2 Å apart, so each k-point near a band edge was put on a line of 12 across the zone, at right angles to those planes. As a check, the sums were repeated with lines of half as many, and with a Fourier series that is smoother from one line to the next, each time with other random shifts. That changes the given tables of Seebeck coefficients and conductivities by 2% or less, with a coefficient's size taken as at least 86 μV/K and at most 500.", "The values without an axis are for grains of all orientations side by side. In so low a symmetry the axes are the conductivity's principal ones, which are found anew at each doping and temperature. It can conduct under 5% as well along the third as it does at best, so the coefficient there is of little use.", "The remaining notes are on the crystal's structure and ground state.", "Its volume ends 6% smaller than in the measured structure from which it began. The calculation leaves out thermal and zero-point expansion."]}, "run_times": {"this_property": ["r²SCAN single point (32 atoms, 24 k-points): 12 s on 4 vCPUs (AMD EPYC).", "r²SCAN single point (32 atoms, 120 k-points): 12 s on 16 vCPUs (AMD EPYC).", "r²SCAN single point with band energies, 2 runs (32 atoms, 24 k-points): 6 s (bands at 15 k-points) and 12 s (bands at 85 k-points) on 16 vCPUs (AMD EPYC).", "r²SCAN single point with band energies (32 atoms, 24 k-points, bands at 10 k-points): 14 s on 4 vCPUs (AMD EPYC).", "r²SCAN+SOC single point with band energies, 2 runs (32 atoms, 24 k-points): 24 s (bands at 40 k-points) and 62 s (bands at 161 k-points) on 16 vCPUs (AMD EPYC).", "r²SCAN+SOC single point with band energies, 2 runs (32 atoms, 24 k-points): 67 s (bands at 137 k-points) and 68 s (bands at 136 k-points) on 16 vCPUs (Intel Xeon).", "BoltzTraP2, band interpolation and Boltzmann transport, 3 runs (32 atoms, 12 bands): from 13 s (224 irreducible k-points) to 16 s (440 irreducible k-points) on 4 vCPUs (AMD EPYC), summing to 44 s.", "BoltzTraP2, band interpolation and search for valleys (32 atoms, 12 bands, 173 irreducible k-points): 2 s on 4 vCPUs (Intel Xeon).", "Together these used 72 vCPU-minutes."]}}